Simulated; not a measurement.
{"formula": "V2CoPt3", "space_group": "Cmmm", "property": "electric field gradients and quadrupole couplings", "method": {"name": "r²SCAN", "program": "dft", "known_error": "These runs use the DFT code's usual PAW data, as the ground state did."}, "notes": ["The gradients are for atoms at rest. Vzz is the tensor's principal value of largest size. A coupling is the size of eQVzz/h, for the isotope's tabulated quadrupole moment Q (Stone, IAEA, INDC(NDS)-0833, 2021). A site's number counts its element's sites in the structure's order.", "Spin–orbit coupling is left out, which can move the gradients at and beside Pt. In our tests it moved some heavy elements' by next to nothing, and Bi's in Bi₂Se₃ by over half.", "The gradients are those of the magnetic state, whose order, uneven filling of the orbitals or slight distortion can give a site a gradient or an asymmetry that the structure's symmetry forbids. Where it makes a site's atoms differ, the largest is given. An NQR line leaves out the hyperfine field of that order, which would split it.", "The remaining notes are on the crystal's structure and ground state.", "r²SCAN puts the magnetic metals Cr, Fe and Co too low in energy beside many of their compounds, so one that has been made can seem unstable, most of all where that element is among its competing phases.", "r²SCAN can give a metal moments that are too large, or that the real one lacks, and can choose the wrong order.", "r²SCAN's large moments on V made several metals' volumes over 5% too large in our tests."], "caution": "Some of these results are doubtful; see the notes after them.", "values": {"sites": {"V": {"Vzz_1e21_V_per_m2": -2.67, "asymmetry": 0.27, "isotope": "51V", "quadrupole_coupling_size_MHz": 3.36, "highest_NQR_line_MHz": 0.715}, "Co": {"Vzz_1e21_V_per_m2": 1.02, "asymmetry": 0.53, "isotope": "59Co", "quadrupole_coupling_size_MHz": 10.3, "highest_NQR_line_MHz": 2.15}, "Pt1": {"Vzz_1e21_V_per_m2": 6.58, "asymmetry": 0.49, "Vzz_axis": "along c"}, "Pt2": {"Vzz_1e21_V_per_m2": 6.76, "asymmetry": 0.03, "Vzz_axis": "along c"}}}, "structure": {"cell": {"a": 3.833, "b": 11.501, "c": 3.812}, "sites": [["V", "4i", 0, 0.3367, 0], ["Co", "2a", 0, 0, 0], ["Pt", "2c", 0.5, 0, 0.5], ["Pt", "4j", 0, 0.1658, 0.5]], "relaxed_in": "r²SCAN", "starting_structure": "a calculated one from the Alexandria database"}, "ground_state": {"method": "r²SCAN", "program": "dft", "energy_above_hull_meV_per_atom": 56, "magnetic_order": "antiferromagnetic"}, "notes_on_the_results": {"notes": ["By Löwdin's projections in the DFT code, Pt1's d orbitals hold 8.95 electrons, and dxy + dx²−y² − (dxz + dyz)/2 − dz² is −0.06, with z along the axis of Vzz; Pt2's d orbitals hold 8.93 electrons, and dxy + dx²−y² − (dxz + dyz)/2 − dz² is −0.02, with z along the axis of Vzz. These counts move charge from anions to cations, so they compare only between sites with like neighbours, and to about 0.03 electron. A positive imbalance makes Vzz more positive, but uneven p orbitals, which aren't counted, often outweigh it.", "The gradient at Pt1 and Pt2 is what is left of large parts that cancel.", "At V and Co, a coarser mesh of k-points may change the gradient by up to a quarter, or by 0.04 × 10²¹ V/m² where it is small.", "We haven't compared a gradient at Pt1 and Pt2 with measurement, so the known error doesn't cover it."]}, "run_times": {"this_property": ["r²SCAN single point with electric field gradients (12 atoms, 1,056 k-points, spin-polarised): 59 s on 16 vCPUs (Intel Xeon).", "r²SCAN single point with electric field gradients on a coarser k-mesh as a check (12 atoms, 486 k-points, spin-polarised): 3.7 min on 4 vCPUs (Intel Xeon).", "r²SCAN single point (12 atoms, 486 k-points, spin-polarised): 45 s on 16 vCPUs (AMD EPYC).", "Together these used 42 vCPU-minutes."]}}